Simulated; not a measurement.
{"formula": "Ag5In2Cl12", "space_group": "C2/m", "property": "lattice thermal conductivity", "of": {"temperature_K": 600}, "method": {"name": "the phonons' Boltzmann equation with three-phonon, four-phonon and isotope scattering but none by electrons, and wave-like tunnelling between branches, on forces from r²SCAN+rVV10", "program": "The DFT code, phono3py 4.13 and FourPhonon 1.3, with our own scripts for the force constants", "known_error": "In our tests near 300 K, some in PBEsol, crystals that were too anharmonic for this method or had imaginary modes came out at 0.3 to 4 times the measured value."}, "notes": ["The crystal is taken as perfectly ordered, and any mixing of its elements on one kind of site, as in a solid solution, would usually lower the conductivity, and greatly if their masses differ widely.", "An element's sites are numbered in the order in which the structure lists them.", "The supercells' electrons are smeared by 0.2 eV, which weakens any anomaly that comes from the Fermi surface.", "Wavevectors q are in the reciprocal axes of the conventional cell."], "caution": "Some of these results are doubtful; see the notes after them.", "values": {"conductivity_W_per_m_K": null}, "structure": {"cell": {"a": 13.661, "b": 7.36, "c": 9.22, "beta": 104.07}, "sites": [["Ag", "2a", 0, 0, 0], ["Ag", "4i", 0.2767, 0, 0.7997], ["Ag", "4i", 0.2923, 0, 0.1254], ["In", "4h", 0, 0.2506, 0.5], ["Cl", "4i", 0.0419, 0, 0.3331], ["Cl", "4i", 0.4623, 0, 0.6745], ["Cl", "8j", 0.13, 0.2437, 0.0262], ["Cl", "8j", 0.1795, 0.2612, 0.6388]], "relaxed_in": "r²SCAN+rVV10", "starting_structure": "a calculated one from the Alexandria database"}, "ground_state": {"method": "r²SCAN+rVV10", "program": "dft", "energy_above_hull_meV_per_atom": 29, "magnetic_order": "none"}, "notes_on_the_results": {"notes": ["The conductivity isn't settled, since in displacements as large as thermal motion's at 600 K the cubic forces are 35.1% of the harmonic ones, and we trust force constants of the lattice at rest only up to 30%. The fitted force constants give no imaginary phonon.", "Its phonons' widths are on average 37.6% of their frequencies, counting none as over 100%, where we trust this perturbation theory only up to 8%. Without four-phonon scattering, whose calculated rates are unsure once they are so high, the mean width would be 21.2%. The solution itself came to 0.36 W/(m K), as a mean over directions. That and the figures below may be far off, and count as no values. In our tests, crystals that were too anharmonic mostly came out at 0.4 to 0.9 times their measured conductivities, but CuI at 4 times. The force constants were fitted to the forces in 74 randomly displaced supercells, without the long-range forces of Born charges, which need a gap.", "By direction, the solution came to 0.32 W/(m K) along a, 0.47 along b and 0.25 along c, and its principal values are 0.22, 0.39 and 0.47. The lowest lies 25° from c.", "In r²SCAN+rVV10 the crystal has no gap, or one of under 0.1 eV. Heat that electrons carry, which is most of a good metal's, is left out, and so is their scattering of phonons. In our test, InAs, InSb and black phosphorus, whose calculated gaps are under 0.1 eV, came within 13% of their measured conductivities. Cu, TiC and θ-TaN came within 15% of the lattice's part in published calculations that have that scattering, but W was 4 times as high. Al was about 2 to 3.5 times as high as published even without it. TiN, HfN, TaC and NbC, which were checked for their high values, were 4 to 9 times as high as published lattice parts.", "The heat capacity is 1.73 MJ/(m³ K). In displacements as large as classical thermal motion's, the cubic forces are 35% of the harmonic ones. The strongest bonds set that figure, which says little of a loosely held atom. Over all the modes, most of which carry little heat, the phonons' widths are on average 37.6% of their frequencies, and would be 21.2% without four-phonon scattering. Four-phonon collisions make 40% of the scattering of those that carry the heat.", "Half of the heat is carried by phonons below 50 cm⁻¹, and nine tenths below 230, in a spectrum that reaches 289. Half is carried by free paths of over 0.30 nm, in modes that hold 3.7% of the heat capacity. Half is carried by phonons that are faster than 1.2 km/s, and half by those that live longer than 0.28 ps. These medians follow whichever modes still carry the heat, so more scattering can raise them. Those figures are of the mean over directions. In the worst one, half of the heat is carried by modes that hold 0.50% of the heat capacity, and the carriers' velocities have a median component that way of 0.55 km/s, and their lifetimes a median of 0.67 ps. In the best, those are 4.2%, 1.2 km/s and 0.17 ps.", "By frequency, in steps of 25 cm⁻¹ from zero, the shares of the heat are 33, 17, 11, 6, 5, 3, 3, 8, 3 and 7%, with 4% above 250. By branch, counted from the lowest at each wavevector, the first 6 carry 16, 13, 7, 3, 2 and 3%, and the other 51 together 57%.", "These are the 8 modes with the largest shares of the heat on this mesh of 350 wavevectors, each with its number of equivalent wavevectors, its frequency, speed and lifetime, and their joint share: branch 3 at q = (1/5, 0, 0), ×2, 16 cm⁻¹, 3.0 km/s, 3.6 ps, 3.5%; branch 1 at q = (1/5, 1/7, 0), ×4, 9 cm⁻¹, 1.2 km/s, 7.3 ps, 2.7%; branch 1 at q = (1/5, 0, 0), ×2, 7 cm⁻¹, 1.4 km/s, 14 ps, 2.7%; branch 2 at q = (0, 0, 1/5), ×2, 10 cm⁻¹, 1.4 km/s, 7.2 ps, 2.5%; branch 2 at q = (1/5, 1/7, 0), ×4, 14 cm⁻¹, 1.7 km/s, 2.6 ps, 1.9%; branch 1 at q = (0, 1/7, 0), ×2, 6 cm⁻¹, 1.00 km/s, 9.4 ps, 1.5%; branch 1 at q = (0, 0, 1/5), ×2, 6 cm⁻¹, 1.1 km/s, 6.1 ps, 1.4%; branch 2 at q = (0, 1/7, 0), ×2, 8 cm⁻¹, 1.4 km/s, 3.7 ps, 1.1%. The modes nearest Γ also stand for the longer waves that the mesh misses, so their shares, and those of the lowest frequencies, depend on the mesh. The four-phonon rates are sampled at random, so the lifetime and share of a mode that is scattered mostly that way can be far off.", "It would be 17% higher without four-phonon scattering, the same with one isotope of each element, and the same by relaxation times. Tunnelling between modes gives 83% of it, or 0.30 W/(m K), which is left out of the shares of the heat above. In grains of 100 nm, whose walls scatter every phonon, it is 0.36 W/(m K), or 100% as much. That includes 0.30 W/(m K) of tunnelling, which was calculated again with the walls' scattering added to the modes' widths. Of the heat in those grains, tunnelling aside, half is carried below 51 cm⁻¹ and nine tenths below 230, and the lowest three branches carry 34%. With tunnelling, the conductivity within such a grain is 0.32 W/(m K) along a, 0.47 along b and 0.25 along c. Tunnelling isn't calculated again for the mean values without four-phonon scattering and with one isotope of each element, but is held at 0.30 W/(m K).", "By the fitted force constants, the lowest optical mode at Γ is 27 cm⁻¹, with 99% of its kinetic energy on Ag (86% on Ag2 and 12% on Ag3); and the lowest mode of the waves that double the cell, at q = (0, 0, 1/2), is 13 cm⁻¹, moving the atoms mostly along b, with 41% of its kinetic energy on Cl (18% on Cl4 and 10% on Cl1), 36% on In and 23% on Ag (15% on Ag2). Under 40 cm⁻¹ the fit can be off by tens of cm⁻¹, and can hide a weak instability. A mode can be low because its atoms are heavy, so these shares needn't show which atom is held most loosely.", "At 600 K its phonons are strongly damped. Heat then also shifts their frequencies, which is left out, and can change the value by a third or more.", "A separate calculation of its harmonic spectrum, by frozen waves, found no imaginary mode at its own wavevectors.", "The remaining notes are on the crystal's structure and ground state.", "By the formula's charges, there are holes on its Ag or its anions, which r²SCAN+rVV10 may spread too far. So the real crystal may have moments or a gap, as most other salts with such holes do in our calculations."]}, "run_times": {"this_property": ["Drawing of randomly displaced supercells: 2 s on 4 vCPUs (AMD EPYC).", "r²SCAN+rVV10 single point, 78 runs: from 21 s (76 atoms, 12 k-points) to 5.7 min (95 atoms, 40 k-points) on 16 vCPUs, summing to 1.7 h.", "phono3py and FourPhonon, phonon Boltzmann transport with three-phonon scattering and randomly sampled four-phonon processes, after a fit of force constants to given forces (19 atoms, 350 three-phonon q-points): 7.8 min on 16 vCPUs (AMD EPYC).", "Together these used 29 vCPU-hours."]}}